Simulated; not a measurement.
{"formula": "NaBa2Fe2N3", "space_group": "C2/c", "property": "orbital make-up of the electronic states", "method": {"name": "r²SCAN, with Löwdin's projections of the states", "program": "our DFT code", "known_error": "In our tests on 61 crystals, our DFT code and VASP agreed within 0.05 eV on a centre and 1 point on a share nine times in ten, but another choice of orbitals often changes a share by 10 to 60% of itself, and typically moves a centre by 0.1 eV, or by 0.3 for an early metal's d and 0.7 for a metal's p."}, "notes": ["Our DFT code projects the states on free atoms' orbitals, made orthogonal by Löwdin's method, and our own script averages over energy, so counts and shares are approximate.", "A shell's centre is the mean energy of the middle 80% of its filled states, over all its element's atoms, and its marks are the means around their 10% and 90% points. Its count includes its share of the bonds, so a formally empty shell has one too.", "What a shell has below the lowest energy that is counted, as in the 2s bands of N, O and F, is left out, so its count can be short.", "Energies are from the valence-band top, and states are counted down to −12 eV, or −17 for Ba 5p. A shell may have gaps between its marks, so its centre is a mean and needn't be a level. Weight in a distant band can pull a mark far out, and the centre too.", "The shares of the highest filled and the lowest empty state are means over any states that are degenerate with them. Those within 0.3 eV can differ, since a flatter band nearby can outweigh that state.", "The rest of the states lies in shells that aren't named, such as most elements' outer s, or in no orbital, as between the atoms. Most metals' empty p shells aren't projected on, so their neighbours' counts and shares take in part of that weight.", "The empty d shell of Ba is projected on for the shares, and not for the counts.", "The d shell of Ba is wide enough to take in part of the neighbours' states, so its weight in the filled states can be too high.", "These states are calculated without spin–orbit coupling, which would split Ba 5p.", "The remaining notes are on the crystal's structure and ground state.", "r²SCAN can choose the wrong magnetic order, or give one to a crystal that really has none."], "caution": "The crystal's structure or ground state is in some doubt; see the notes after the results.", "values": {"filled_shells": {"Ba 5p": {"electrons_per_atom": 5.9, "centre_eV": -13.4, "lower_mark_eV": -14.7, "upper_mark_eV": -12.7}, "Fe 3d": {"electrons_per_atom": 6.4, "centre_eV": -3.06, "lower_mark_eV": -5.0, "upper_mark_eV": -1.1}, "N 2p": {"electrons_per_atom": 4.5, "centre_eV": -3.35, "lower_mark_eV": -5.0, "upper_mark_eV": -1.3}}, "shares_within_0.3_eV_of_the_valence_band_top_percent": {"N 2p": 39, "Fe 3d": 33, "Ba 5d": 18, "the rest": 10}, "shares_within_0.3_eV_of_the_conduction_band_bottom_percent": {"Ba 5d": 42, "Fe 3d": 34, "N 2p": 9, "the rest": 15}, "shares_of_the_highest_filled_state_percent": {"N 2p": 43, "Fe 3d": 30, "Ba 5d": 18, "the rest": 10}, "shares_of_the_lowest_empty_state_percent": {"Ba 5d": 47, "Fe 3d": 19, "N 2p": 10, "the rest": 24}}, "structure": {"cell": {"a": 6.787, "b": 11.837, "c": 7.22, "beta": 90.25}, "sites": [["Na", "4e", 0, 0.1926, 0.25], ["Ba", "8f", 0.2483, 0.4354, 0.4002], ["Fe", "8f", 0.1292, 0.2922, 0.894], ["N", "4e", 0, 0.6001, 0.25], ["N", "8f", 0.161, 0.1399, 0.9662]], "relaxed_in": "r²SCAN", "starting_structure": "a calculated one from the Open Quantum Materials Database"}, "ground_state": {"method": "r²SCAN", "program": "our DFT code", "energy_above_hull_meV_per_atom": 0, "magnetic_order": "antiferromagnetic"}, "notes_on_the_results": {"notes": ["The highest energy at which Ba 5p holds most of the states is −12.48 eV, and the next band begins 6.95 eV above that.", "The remaining notes are on the crystal's structure and ground state.", "Without a U, the gap in r²SCAN of a compound with moments on an open d shell can be several times too narrow."]}, "run_times": {"this_property": ["Our DFT code, r²SCAN single point with density of states, 2 runs (16 atoms, 100 k-points, 800-point k-mesh for the density of states, spin-polarised): 4.2 to 5.7 min each on 16 vCPUs (Intel Xeon).", "Of these, the runs added for the analysis of the shells (methods run: r²SCAN) used 92 vCPU-minutes.", "Of these, the runs added for the analysis of the band edges (methods run: r²SCAN) used 67 vCPU-minutes.", "A calculation may also rest on runs that weren't added for it."]}}